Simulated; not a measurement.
{"formula": "Mg4V2O9", "space_group": "P-3c1", "property": "large polarons", "method": {"name": "r²SCAN, by Fröhlich's model and Feynman's solution of it, from the band masses, the Born charges and the vibrations at Γ", "program": "dft", "known_error": "In our tests on six simple semiconductors and halides, the electrons' coupling lay within 20% of the value that follows from measurements in five (listed by Devreese, arXiv:cond-mat/0004497) and was half of it in CuCl (whose measured phonon we took from memory), and holes, edges of d or f bands and compounds of Pb, Bi or Po weren't tested."}, "notes": ["Masses are in electron masses, at the polar phonons' energy from each band edge, and α is the Fröhlich coupling. The model leaves out short-range forces, which can trap a carrier whatever its α.", "Here k is in the reciprocal vectors of the cell that is given.", "The remaining notes are on the crystal's structure and ground state.", "In our tests on thirteen oxides of pentavalent V, the gap in r²SCAN was from 13% narrower than the measured one to 30% wider, and more often wider."], "values": {"electron_frohlich_coupling": 5.04, "electron_polaron_binding_meV": null, "electron_polaron_mass_m_e": null, "hole_frohlich_coupling": null, "hole_polaron_binding_meV": null, "hole_polaron_mass_m_e": null, "mean_longitudinal_polar_phonon_meV": 84}, "structure": {"cell": {"a": 5.027, "c": 13.582}, "sites": [["Mg", "4d", "1/3", "2/3", 0.0201], ["Mg", "4d", "1/3", "2/3", 0.3073], ["V", "4c", 0, 0, 0.1448], ["O", "6f", 0.2824, 0, 0.25], ["O", "12g", 0.0303, 0.3304, 0.9133]], "relaxed_in": "r²SCAN", "starting_structure": "a calculated one from the Alexandria database"}, "ground_state": {"method": "r²SCAN", "program": "dft", "energy_above_hull_meV_per_atom": 70, "magnetic_order": "none"}, "notes_on_the_results": {"notes": ["ε∞ is 4.56 and ε₀ is 16.4, and 1/ε∞ − 1/ε₀, as a mean over directions, is 0.158. The longitudinal polar modes that screen most lie between 47 and 102 meV.", "Electrons, at a point near k = (0.37, 0.25, 0): the conductivity mass is 6.8, and α uses ⟨√m⟩² = 6.2, over 2 bands. Summed over the polar modes, α is 5.04, and with a mean phonon of 85 meV the length √(ħ/2mω) is 2.7 Å. The polaron is bound by 459 meV, and its mass is 34. With the band's anisotropy, the coupling adds to the polaron's mass, to first order, as α = 6.06 would in a round band. The bands' mixing, which is left out, would make the polaron heavier. By direction and band, the masses run from about 2.5 to 17 or more, so one mass stands for them only roughly. The polaron's binding and mass count as no value, and α is rough, since the length is too short for a model that treats the crystal as a continuum. Another valley at Γ, 0.08 eV further from the gap, is left out.", "Holes, at Γ: the conductivity mass is 2.6, and α uses ⟨√m⟩² = 2.9, over 2 bands. Summed over the polar modes, α is 3.51, and with a mean phonon of 83 meV the length √(ħ/2mω) is 4.0 Å. The polaron is bound by 308 meV, and its mass is 6.4. With the band's anisotropy, the coupling adds to the polaron's mass, to first order, as α = 4.06 would in a round band. The bands' mixing, which is left out, would make the polaron heavier. By direction and band, the masses run from about 0.97 to 9.1 or more, so one mass stands for them only roughly. So heavy a carrier, with so short a length, may really be a small polaron, which this model doesn't describe. None of these numbers for the holes counts as a value, since in r²SCAN another valley at K, or a flat stretch of the band, lies within 0.05 eV of their edge, and the model leaves that out.", "Each band within 0.12 eV of an edge is calculated out to 0.4 Å⁻¹ from it, and interpolated smoothly between the calculated directions. The conductivity mass is from the carriers' mean squared speed in those bands, by Boltzmann's weights. Their kT is set to two fifths of the phonons' energy, so that a parabolic band's current would be carried at that energy.", "For the coupling and the range of masses, a band is taken as a parabola in each direction, which understates α and the polaron's mass where it flattens further out. Where it doesn't reach the phonons' energy, the parabola is fitted where it comes nearest to that, and is rough. In the coupling, a split-off band counts by its Boltzmann factor at 300 K, or is left out if it's over 0.04 eV away and flat in some direction. A polaron's mass is the conductivity mass times the factor that Feynman's whole solution gives for the ellipsoid that best fits its band."]}, "run_times": {"this_property": ["r²SCAN DFPT Γ-point phonons, permittivity and Born charges with their ground state (30 atoms, 54 k-points, further k-points of its own for the field's response): 56 s on 16 vCPUs (AMD EPYC).", "r²SCAN single point with band energies, 4 runs (30 atoms, 36 k-points): from 7 s (bands at 25 k-points) to 26 s (bands at 196 k-points) on 16 vCPUs (AMD EPYC), summing to 50 s.", "r²SCAN single point with band energies, 3 runs (30 atoms, 36 k-points): from 9 s (bands at 1 k-point) to 11 s (bands at 4 k-points) on 4 vCPUs (AMD EPYC), summing to 30 s.", "Together these used 30 vCPU-minutes."]}}